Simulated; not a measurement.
{"formula": "BaSrCd2O2S2", "space_group": "P3m1", "property": "refractive index and optical absorption", "method": {"name": "r²SCAN by independent particles, moved to HSE06's gap, without excitons, local fields, phonons or spin–orbit coupling", "program": "dft", "known_error": "In our tests on 54 crystals with direct gaps over 1.2 eV, it missed the refractive index measured below the gap by 3% on average, while Abbe numbers were about a quarter too high, and absorption near the edge was often only half the measured."}, "notes": ["The onsets share the error of HSE06's gap. In our tests on 150 semiconductors to which it gave 1 to 4 eV, HSE06 missed the measured gap by 0.3 eV on average, and was up to about 1 eV too narrow in ionic ones.", "The remaining notes are on the crystal's structure and ground state.", "The gap of an oxide of Zn, Cd, In or tetravalent Sn in r²SCAN is often half the real one."], "structure": {"cell": {"a": 4.124, "c": 12.358}, "sites": [["Ba", "1a", 0, 0, 0], ["Sr", "1b", "1/3", "2/3", 0.5002], ["Cd", "1c", "2/3", "1/3", 0.2751], ["Cd", "1c", "2/3", "1/3", 0.7587], ["O", "1c", "2/3", "1/3", 0.4468], ["O", "1c", "2/3", "1/3", 0.9306], ["S", "1a", 0, 0, 0.6787], ["S", "1b", "1/3", "2/3", 0.1953]], "relaxed_in": "r²SCAN", "starting_structure": "a calculated one from the Open Quantum Materials Database"}, "values": {"refractive_index_at_long_wavelengths": 2.1, "electronic_permittivity": 4.41, "refractive_index_at_589_nm": 2.19, "refractive_index_at_589_nm_by_polarisation": {"across c": 2.23, "along c": 2.11}, "birefringence_at_long_wavelengths": 0.094, "birefringence_at_589_nm": 0.117, "abbe_number": 15, "onset_of_direct_absorption_at_1_per_μm_eV": 3.06, "onset_above_band_gap_eV": 0.02, "onset_of_direct_absorption_at_10_per_μm_eV": 3.86, "direct_absorption_at_589_nm_per_μm": 0, "efficiency_of_an_ideal_solar_cell_0.5_μm_thick_by_direct_absorption_percent": 3.9}, "ground_state": {"method": "r²SCAN", "program": "dft", "energy_above_hull_meV_per_atom": 7, "magnetic_order": "none"}, "notes_on_the_results": {"notes": ["Every transition is moved up by 0.60 eV, which makes the least direct gap 3.04 eV, as in HSE06. That is also its band gap.", "The transition across r²SCAN's least direct gap, at Γ, is allowed: its Kane energy 2|p|²/m is 6.88 eV, as a mean over polarisations (8.2 across c and 4.3 along c). That is summed over the 3 transitions within about 0.03 eV of the lowest.", "The polarisations' onsets lie close together: their spread, from where one reaches 1 per μm to where all do, is 0.04 eV.", "Up to 10 eV, the mean ε₂, smoothed by 0.1 eV, has peaks of 4.1 at 5.3 eV and 7.1 at 7.2 eV.", "Sunlight (AM1.5G) offers 1.7 mA/cm² above the band gap of 3.04 eV, of which a film 500 nm thick on a mirror, with no reflection at its front, absorbs 1.5. With only the radiative loss of a perfect absorber with that gap, a film's efficiency would be 3.9%."]}, "run_times": {"this_property": ["HSE06 single point with band energies (8 atoms, 72 k-points, bands at 1 k-point): 41 s on 16 vCPUs (Intel Xeon).", "r²SCAN single point with independent-particle optics (8 atoms, 144 k-points, 87 bands, k·p interpolation between the k-points): 72 s on 4 vCPUs (Intel Xeon).", "r²SCAN single point with independent-particle optics (8 atoms, 144 k-points, 1 k-point for the optics, 25 empty bands): 19 s on 4 vCPUs (Intel Xeon).", "Together these used 17 vCPU-minutes."]}}